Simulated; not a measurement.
{"formula": "BaZn(CO3)F2", "space_group": "P6_3/m", "property": "Seebeck coefficient against doping and temperature", "of": {"carriers": "holes"}, "method": {"name": "Boltzmann equation at a constant relaxation time, on r²SCAN's bands with spin–orbit coupling", "program": "The DFT code and BoltzTraP2 26.3.1", "known_error": "In our only tests with gaps over 1 eV in r²SCAN, on three oxides and TiCoSb, whose gaps reach 2.2 eV, it fell short of all 14 measured coefficients, typically by a third. Our checks add no k-points between the lines that a note describes, so a value can occasionally be off by several times what they show, above all where many bands cross near an edge, as in a supercell."}, "notes": ["Each mass is that of one parabolic band with as many holes and the same conductivity or Seebeck coefficient.", "The values without an axis are for grains of all orientations side by side.", "While one sign of carrier conducts, the coefficient depends on how the relaxation time changes with energy, and not on its length. The second set of values has scattering in proportion to the density of states, which in doped crystals missed measurements by more, nearly always falling short, and sometimes had the wrong sign.", "Doping only moves the Fermi level in the static crystal's bands, which is crude at 10²¹ per cm³. Phonon drag and polarons are left out, and whether the crystal can be so doped or so heated isn't calculated.", "The remaining notes are on the crystal's structure and ground state.", "The gap in r²SCAN is typically 20 to 30% too narrow, by our tests."], "caution": "Some of these results are doubtful; see the notes after them.", "structure": {"cell": {"a": 4.853, "c": 9.812}, "sites": [["Ba", "2b", 0, 0, 0], ["Zn", "2c", "1/3", "2/3", 0.25], ["C", "2d", "2/3", "1/3", 0.25], ["O", "6h", 0.3777, 0.1036, 0.25], ["F", "4f", "1/3", "2/3", 0.0456]], "relaxed_in": "r²SCAN", "starting_structure": "a measured one from the Crystallography Open Database"}, "values": {"net_doping_per_cm3": [1e+18, 1e+19, 1e+20, 1e+21], "seebeck_coefficient_microvolt_per_K": {"300 K": [866, 668, 469, 267], "600 K": [864, 666, 467, 265], "900 K": [865, 666, 467, 265]}, "seebeck_coefficient_with_scattering_by_density_of_states_microvolt_per_K": {"300 K": [888, 690, 491, 290], "600 K": [877, 679, 480, 278], "900 K": [885, 687, 488, 287]}, "seebeck_coefficient_by_axis_microvolt_per_K": {"a": {"300 K": [866, 668, 469, 268], "600 K": [864, 666, 467, 265], "900 K": [866, 667, 469, 267]}, "c": {"300 K": [865, 667, 468, 266], "600 K": [863, 664, 466, 263], "900 K": [861, 663, 464, 262]}}, "conductivity_over_relaxation_time_1e18_per_ohm_m_s": {"300 K": [0.0011, 0.011, 0.11, 1.1], "600 K": [0.00069, 0.0069, 0.069, 0.66], "900 K": [0.0005, 0.005, 0.05, 0.48]}, "conductivity_over_relaxation_time_by_axis_1e18_per_ohm_m_s": {"a": {"300 K": [0.0012, 0.012, 0.12, 1.2], "600 K": [0.00077, 0.0076, 0.076, 0.74], "900 K": [0.00055, 0.0055, 0.055, 0.53]}, "c": {"300 K": [0.00086, 0.0086, 0.085, 0.83], "600 K": [0.00054, 0.0054, 0.053, 0.52], "900 K": [0.00038, 0.0038, 0.038, 0.37]}}, "fermi_level_below_the_valence_band_top_eV": {"300 K": [-0.23, -0.17, -0.11, -0.05], "600 K": [-0.48, -0.36, -0.24, -0.12], "900 K": [-0.73, -0.56, -0.38, -0.19]}, "conductivity_mass_in_electron_masses": {"300 K": [26, 26, 26, 27], "600 K": [41, 41, 41, 42], "900 K": [57, 57, 57, 59]}, "seebeck_mass_in_electron_masses": {"300 K": [18, 18, 18, 17], "600 K": [8.8, 8.8, 8.8, 8.2], "900 K": [5.9, 5.9, 5.9, 5.5]}, "highest_power_factor_over_relaxation_time_1e10_W_per_m_K2_s": {"300 K": 7.6, "600 K": 4.7, "900 K": 3.4}, "doping_at_that_power_factor_per_cm3": {"300 K": 1e+21, "600 K": 1e+21, "900 K": 1e+21}, "seebeck_coefficient_at_that_power_factor_microvolt_per_K": {"300 K": 267, "600 K": 265, "900 K": 265}, "gap_of_these_bands_eV": 5.78}, "ground_state": {"method": "r²SCAN", "program": "dft", "energy_above_hull_meV_per_atom": 0, "magnetic_order": "none"}, "notes_on_the_results": {"notes": ["The holes are so heavy that they may hop rather than move in bands, which the calculation assumes.", "The bands have a gap of 5.78 eV, against a gap of 5.78 eV without spin–orbit coupling.", "Within 0.3 eV of their top, the valence bands have maxima at M (one valley) and at a point near k = (0.21, 0.08, 0.5) (one valley, 0.01 eV lower). Here k is in the reciprocal axes of the conventional cell. Valleys with a barrier of under 15 meV between them count as one. Where two bands cross, the interpolation can make the crossing look like a valley.", "The sums count the calculated bands' states within 1.2 eV of the band edges, with BoltzTraP2's limit on the Fermi function's argument (fd._FD_XMAX) set to 60. For the second set, our script finds the mean squared velocity at each energy in bins of 0.005 meV, on up to eight randomly shifted k-meshes.", "BoltzTraP2 interpolated the bands from 153 k-points that symmetry leaves distinct, and misses further points near the edges by about 1 meV. The crystal's lattice planes lie up to 9.8 Å apart, so each k-point near a band edge was put on a line of 16 across the zone, at right angles to those planes. As a check, the sums were repeated with lines of half as many, and with a Fourier series that is smoother from one line to the next, each time with other random shifts. That changes the given tables of Seebeck coefficients and conductivities by 5% or less, with a coefficient's size taken as at least 86 μV/K and at most 500.", "The highest power factor is sought among the dopings of 10¹⁷ to 10²¹ per cm³ that give the coefficient the carriers' own sign, and leave the Fermi level within 0.5 eV of the gap. At 300, 600 and 900 K it is still rising at one of those limits."]}, "run_times": {"this_property": ["r²SCAN+SOC single point with band energies, 2 runs (16 atoms, 75 k-points): 15 s (bands at 36 k-points) and 23 s (bands at 56 k-points) on 16 vCPUs (AMD EPYC).", "r²SCAN+SOC single point with band energies (16 atoms, 75 k-points, bands at 107 k-points): 3.4 min on 4 vCPUs (Intel Xeon).", "BoltzTraP2, band interpolation and Boltzmann transport, 3 runs (16 atoms, 12 bands): from 14 s (85 irreducible k-points) to 21 s (153 irreducible k-points) on 4 vCPUs (AMD EPYC), summing to 56 s.", "BoltzTraP2, band interpolation and search for valleys (16 atoms, 12 bands, 52 irreducible k-points): 2 s on 4 vCPUs (AMD EPYC).", "Together these used 28 vCPU-minutes."]}}